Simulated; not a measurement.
{"formula": "RbAs4O6At", "space_group": "P6/mmm", "property": "refractive index and optical absorption", "method": {"name": "r²SCAN+rVV10 by independent particles, moved to HSE06's gap, without excitons, local fields, phonons or spin–orbit coupling", "program": "dft", "known_error": "In our tests on 54 crystals with direct gaps over 1.2 eV, it missed the refractive index measured below the gap by 3% on average, while Abbe numbers were about a quarter too high, and absorption near the edge was often only half the measured."}, "notes": ["Local fields would lower the index and the absorption most for light polarised perpendicular to its layers. In our tests on four layered semiconductors, that index less the one within the layers was 0.2 to 0.6 too high, so a large birefringence may be half the real one, and a small one many times too small or of the wrong sign. If p, d or f levels of At form a band edge, spin–orbit coupling mixes them, which can shrink the spread between polarisations.", "The onsets share the error of HSE06's gap. We have no test against measurement on compounds of Po or At, and in our tests on 56 of Tl, Pb or Bi, HSE06 without spin–orbit coupling missed the measured gap by 0.5 eV on average, and was usually too wide.", "The remaining notes are on the crystal's structure and ground state.", "Nearly all the compounds of At from which the hull is built are copies of like elements' compounds, so a missing competing phase is likelier than usual.", "Spin–orbit coupling, left out unless a result names it, is strong in At. In our r²SCAN tests it raised four astatides' formation energies by 0.2 eV per At atom, lowered KAtF₄'s by as much, and narrowed the astatides' gaps by up to 0.9 eV.", "The gap in r²SCAN+rVV10 is typically 20 to 30% too narrow, by our tests.", "With spin–orbit coupling a gap in r²SCAN+rVV10 is usually too narrow, so it needn't be nearer the real one than the gap without."], "caution": "Some of these results are doubtful; see the notes after them.", "structure": {"cell": {"a": 5.294, "c": 9.319}, "sites": [["Rb", "1a", 0, 0, 0], ["As", "4h", "1/3", "2/3", 0.2846], ["O", "6i", 0.5, 0, 0.1801], ["At", "1b", 0, 0, 0.5]], "relaxed_in": "r²SCAN+rVV10", "starting_structure": "a guess, made by putting other elements into another crystal's structure, with its cell estimated from like compounds, by learned potentials and a fit to DFT's volumes"}, "values": {"refractive_index_at_long_wavelengths": 2.13, "electronic_permittivity": 4.52, "refractive_index_at_589_nm": 2.22, "refractive_index_at_589_nm_by_polarisation": {"across c": 2.29, "along c": 2.08}, "birefringence_at_long_wavelengths": 0.166, "birefringence_at_589_nm": 0.204, "abbe_number": 15, "onset_of_direct_absorption_at_1_per_μm_eV": 3.76, "onset_above_band_gap_eV": 0.49, "onset_of_direct_absorption_at_10_per_μm_eV": 3.81, "direct_absorption_at_589_nm_per_μm": 0, "efficiency_of_an_ideal_solar_cell_0.5_μm_thick_by_direct_absorption_percent": 0.3}, "ground_state": {"method": "r²SCAN+rVV10", "program": "dft", "energy_above_hull_meV_per_atom": 0, "magnetic_order": "none"}, "notes_on_the_results": {"notes": ["Every transition is moved up by 0.53 eV, which makes the least direct gap 3.76 eV, as in HSE06. The band gap in HSE06 is 3.26 eV, and without phonons nothing is absorbed between the two.", "The transition across r²SCAN+rVV10's least direct gap, at M, is allowed: its Kane energy 2|p|²/m is 2.93 eV, as a mean over polarisations (4.4 across c and 0.00 along c).", "Some polarisation reaches 1 per μm at 3.76 eV, and at 3.90 eV all of them do, a spread of 0.14 eV. By axis, it is first reached at 3.76 eV across c and 3.90 eV along c.", "Up to 11 eV, the mean ε₂, smoothed by 0.1 eV, has peaks of 3.8 at 4.0 eV, 9.9 at 5.2 eV, 5.4 at 6.9 eV and 3.0 at 9.2 eV.", "Spin–orbit coupling, which is left out, narrows the least direct gap by 0.29 eV, and may move the onsets by as much."]}, "run_times": {"this_property": ["HSE06 single point with band energies (12 atoms, 75 k-points, bands at 6 k-points): 78 s on 16 vCPUs (Intel Xeon).", "r²SCAN+rVV10 single point with independent-particle optics, 2 runs (12 atoms, 81 k-points): 26 s (1 k-point for the optics, 22 empty bands) and 5.5 min (45 empty bands, k·p interpolation between the k-points) on 4 vCPUs (Intel Xeon).", "Together these used 44 vCPU-minutes."]}}